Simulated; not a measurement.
{"formula": "AgInS2", "space_group": "Pna2_1", "property": "core-level binding energy in X-ray photoemission", "of": {"line": "In 3d5/2"}, "method": {"name": "HSE06 without the valence electrons' spin–orbit coupling, with a core electron taken out of one atom in a supercell of 32 atoms, and the valence electrons relaxed (ΔSCF)", "program": "dft", "known_error": "In our tests without moments, this calculation in HSE06 put 15 measured lines of elements past Ti too low by 0.4 to 2.8 eV, so only differences between one element's crystals should be set against measurements."}, "notes": ["The hole leaves the supercell charged. The DFT code adds 0.35 eV for its periodic images, with the electrons' permittivity of 6.3 to 6.5 that it gives in r²SCAN.", "Counted from the valence band's top, an energy tells as much of that top as of the atom's charge, and a spectrum that is counted from the Fermi level would lie higher.", "The energies are the calculation's own, with no measured line to set their scale. In the supercell, the DFT code's search for a lower state of the electrons was off. Satellites, vibrations and surfaces are left out.", "The remaining notes are on the crystal's structure and ground state.", "r²SCAN puts Cu's and Ag's filled d levels too high, so such a compound's gap is typically 0.6 to 1.1 eV too narrow, and can close."], "values": {"binding_energy_from_the_valence_band_top_eV": 441.3, "counted_from": "the valence band's top"}, "structure": {"cell": {"a": 7.049, "b": 8.297, "c": 6.744}, "sites": [["Ag", "4a", 0.0883, 0.124, 0], ["In", "4a", 0.0771, 0.6258, -0.0046], ["S", "4a", 0.0719, 0.6217, 0.3637], ["S", "4a", 0.0892, 0.1285, 0.3786]], "relaxed_in": "r²SCAN", "starting_structure": "a measured one from the Crystallography Open Database"}, "ground_state": {"method": "r²SCAN", "program": "dft", "energy_above_hull_meV_per_atom": 0, "magnetic_order": "none"}, "notes_on_the_results": {"notes": ["The same calculation in plain r²SCAN gives 444.08 eV. Part of that difference is the core's own, and alike in all of the element's crystals."]}, "run_times": {"this_property": ["HSE06 single point (16 atoms, 32 k-points): 30 s on 16 vCPUs (AMD EPYC).", "r²SCAN DFPT permittivity and Born charges with their ground state (16 atoms, 96 k-points, 504-point k-mesh for the density and further k-points of its own for the field's response): 2.5 min on 16 vCPUs (AMD EPYC).", "pydefect, image-charge correction: 1 s on 4 vCPUs (Intel Xeon).", "HSE06 ΔSCF core-level binding energy from a ground state and a spin-polarised core-hole run (32 atoms, 16 k-points): 26 min on 32 vCPUs (AMD EPYC).", "r²SCAN single point (16 atoms, 32 k-points): 23 s on 4 vCPUs (AMD EPYC).", "r²SCAN ΔSCF core-level binding energy from a ground state and a spin-polarised core-hole run (32 atoms, 16 k-points): 42 s on 16 vCPUs (AMD EPYC).", "Together these used 15 vCPU-hours."]}}